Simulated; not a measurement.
{"formula": "K2Sn3Cl8", "space_group": "C2/m", "property": "band gap", "method": {"name": "HSE06, without phonons or spin–orbit coupling, but for the values that name the coupling", "program": "dft", "known_error": "In our tests on 31 oxides and halides of Zn, Cd, Ga, In, Ge, Sn or Sb, HSE06's gap was nearly always narrower than the measured one, by 0.55 eV on average."}, "notes": ["The change that spin–orbit coupling makes to the gap is from HSE06 made self-consistent with it.", "Coordinates of k are in the reciprocal axes of the conventional cell."], "caution": "The crystal's structure or ground state is in some doubt; see the notes after the results.", "structure": {"cell": {"a": 15.206, "b": 7.679, "c": 7.366, "beta": 108.58}, "sites": [["K", "4i", 0.2653, 0, 0.8119], ["Sn", "2a", 0, 0, 0], ["Sn", "4h", 0, 0.2388, 0.5], ["Cl", "4i", 0.1354, 0, 0.3718], ["Cl", "4i", 0.3991, 0, 0.5668], ["Cl", "8j", 0.112, 0.2465, 0.8836]], "relaxed_in": "r²SCAN+rVV10", "starting_structure": "a calculated one from the Alexandria database"}, "values": {"band_gap_eV": 3.75, "gap_type": "indirect", "valence_top_at": "zone-boundary point k = (0.5, 0.5, −0.5)", "conduction_bottom_at": "zone-boundary point k = (1, 0, 0)", "least_direct_gap_eV": 3.83, "least_direct_gap_at": "zone-boundary point k = (0.5, 0.5, −0.5)", "band_gap_with_spin_orbit_eV": 3.71, "least_direct_gap_with_spin_orbit_eV": 3.78}, "ground_state": {"method": "r²SCAN+rVV10", "program": "dft", "energy_above_hull_meV_per_atom": 74, "band_gap_eV": 3.17, "band_gap_with_spin_orbit_eV": 3.13, "magnetic_order": "none"}, "notes_on_the_results": {"notes": ["The remaining notes are on the crystal's structure and ground state.", "The crystal's relaxation moved far from the starting structure."]}, "run_times": {"this_property": ["HSE06 single point with band energies, 2 runs (13 atoms): 17 s (12 k-points, bands at 2 k-points) and 25 s (16 k-points, bands at 5 k-points) on 16 vCPUs (Intel Xeon).", "HSE06+SOC single point with band energies (13 atoms, 12 k-points, bands at 2 k-points): 1.9 min on 16 vCPUs (Intel Xeon).", "Together these used 41 vCPU-minutes."]}}